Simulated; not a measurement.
{"material": "amorphous Ta₅₇Zr₄₃ oxide", "nominal_atomic_percent": {"O": 69.56, "Ta": 17.35, "Zr": 13.09}, "how_its_cells_were_made": "The learned potential PET-MAD-S 1.6 cooled 6 melts of about 101 atoms (starting temperature 4000 to 4500 K) at 89 to 98 K/ps, with its pressure corrected to DFT's, to 45% of their starting temperature, and then to 300 K in a few ps. VASP, in r²SCAN+rVV10 without spin, then relaxed each glass's atoms and volume at 0 K. Springs kept the hot anions from pairing. So fast a quench leaves more disorder than a real glass has, and the composition may really crystallise or unmix.", "cell": "Number 1 of 6. One cell's values scatter about the glass's.", "atoms_in_the_cell": {"O": 71, "Ta": 18, "Zr": 13}, "structure": {"method": "A learned potential's quench, last relaxed in r²SCAN+rVV10 by our DFT code.", "cubic_cell_side_angstrom": 10.853, "positions_angstrom": {"O": [[5.76, 7.69, 1.3], [0.01, 9.39, 5.12], [5.38, 5.34, 2.28], [10.07, 9.18, 2.7], [4.02, 8.79, 2.55], [1.72, 4.87, 0.71], [1.56, 0.25, 9.56], [5.7, 8.6, 5.54], [4.08, 0.53, 1.67], [10.22, 6.21, 3.86], [0.52, 2.58, 5.42], [7.5, 10.27, 1.41], [4.93, 7.3, 8.67], [7.97, 7.27, 8.87], [6.91, 6.21, 5.8], [7.63, 5.49, 0.64], [3.79, 9.78, 10.47], [7.74, 7.66, 3.52], [3.07, 9.19, 7.69], [10.59, 6.35, 9.64], [9.21, 4.57, 5.56], [9.4, 1.11, 6.56], [10.15, 0.46, 0.86], [1.08, 7.24, 6.55], [5.09, 5.53, 10.23], [5.69, 10.3, 3.37], [10.57, 8.92, 8.03], [8.12, 9.85, 5.27], [10.53, 6.06, 1.44], [9.16, 4.09, 8.6], [1.5, 7.43, 2.61], [9.3, 1.53, 3.45], [3.23, 2.39, 3.45], [5.89, 10.04, 7.81], [4.66, 3.23, 0.7], [5.58, 1.36, 5.31], [3.2, 7.12, 0.68], [2.55, 3.76, 8.9], [1.56, 1.76, 1.27], [0.01, 8.59, 0.03], [7.75, 4.77, 3.22], [2.18, 6.18, 9.33], [3.29, 2.93, 6.01], [3.25, 1.82, 10.26], [0.47, 2.51, 8.24], [3.58, 0.09, 4.66], [6.14, 2.39, 2.86], [7.36, 3.15, 6.37], [5.86, 0.76, 10.47], [1.84, 0.64, 6.76], [5.37, 4.09, 5.23], [0.63, 3.61, 2.78], [10.53, 3.35, 10.72], [9.2, 7.31, 6.11], [1.7, 9.92, 1.72], [8.5, 7.81, 0.62], [0.23, 4.83, 7.2], [2.38, 8.83, 4.82], [8.81, 9.75, 9.86], [4.12, 6.95, 4.22], [1.45, 5.34, 4.82], [5.02, 3.88, 8.26], [2.95, 5.1, 2.84], [1.01, 0.4, 3.91], [6.75, 3.34, 10.29], [4.1, 1.55, 8.01], [8.48, 2.94, 1.25], [6.43, 1.76, 8.21], [8.71, 1.41, 9.42], [3.69, 5.79, 6.89], [6.23, 9.1, 10.13]], "Ta": [[7.59, 8.07, 5.29], [5.4, 2.57, 6.68], [7.31, 4.6, 5.07], [5.11, 2.37, 9.71], [0.92, 5.45, 2.89], [2.16, 1.7, 8.46], [4.29, 9.12, 4.42], [9.22, 9.72, 1.0], [8.69, 3.07, 10.11], [1.04, 9.2, 3.39], [2.45, 0.22, 0.46], [2.04, 1.66, 5.06], [3.87, 5.45, 8.76], [10.66, 6.09, 5.83], [4.2, 6.78, 2.22], [9.64, 8.01, 9.36], [4.89, 1.19, 3.48], [4.58, 9.12, 8.76]], "Zr": [[6.6, 6.95, 10.35], [9.64, 0.22, 4.86], [0.61, 4.5, 9.22], [7.2, 10.84, 9.14], [9.73, 3.04, 6.85], [1.26, 6.96, 0.26], [3.53, 5.1, 5.1], [2.8, 3.35, 1.51], [10.28, 2.19, 1.88], [6.53, 3.89, 1.51], [8.68, 6.43, 2.16], [5.5, 9.79, 1.17], [1.26, 9.18, 6.77]]}}, "density": {"method": "The volume that VASP's r²SCAN+rVV10 gave after the learned potential's quench.", "known_error": "It was 4% from the measured density (root mean square) in 45 oxide glasses and dense films.", "g_per_cm3": 7.25}, "thermal_conductivity": {"method": "Calculated by the harmonic theory of Allen and Feldman, in r²SCAN+rVV10 without spin, by our plane-wave PAW DFT code. That relaxed the cell's atoms again at its volume, to 0.003 eV/Å, and found its force constants by perturbation theory, at 500 eV and Γ. They were interpolated to 4×4×4 wavevectors, with the long-ranged forces of the Born charges. A mode's diffusivity sums its couplings to the others by the heat flux, and we gave that sum's delta function a Gaussian's standard deviation of 1.1 meV, which is four spacings of the lower half of the modes. The modes have Bose–Einstein statistics, and the structure is frozen at every temperature. Anharmonicity, the long free paths of sound waves, any electrons' heat and a film's interfaces are left out.", "known_error": "It usually reads low, and it failed its check on films. For about 55 bulk oxide glasses at room temperature, it gave a median 0.8 of the measured value, and 0.65 to 1.1 for eight in ten. About a quarter of those were measured as diffusivities, which we multiplied by our own heat capacities. For 19 oxide and nitride films the median was 0.8 too, but that range was 0.5 to 1.6, and it predicted the changes between one laboratory's films no better than assuming none. In–Zn and In–Ga–Zn oxides read 0.45 to 0.75, and no oxide of Hf or Zr could be checked. Other temperatures are nearly unchecked, and the cold values can be much lower still, as Si₃N₄'s was at 100 K.", "at_300_k_w_per_m_k": 0.805, "along_x_y_and_z_at_300_k_w_per_m_k": [0.839, 0.786, 0.79], "by_temperature_w_per_m_k": {"100 K": 0.389, "150 K": 0.542, "200 K": 0.657, "250 K": 0.742, "300 K": 0.805, "400 K": 0.885, "500 K": 0.931, "600 K": 0.959}}, "dielectric_response": {"method": "Perturbation theory in r²SCAN+rVV10 by our DFT code, on a shifted 2×2×2 mesh, with the ions' part from the harmonic modes at Γ. One soft mode can dominate that part in a cell.", "known_error": "These weren't themselves checked against measurements. In 356 oxide cells both constants were a median 2% above those of a method in VASP, whose static constant erred by about 25% against measured oxides. That one was 1.6 to 1.8 times too high for five of nine films with much La or Zr, and only 0.4 to 0.6 of the four highest measured constants, those of Nb₂O₅, SrTa₂O₆, LaLuO₃ and a bismuth borate.", "electronic_dielectric_constant": 4.7, "static_dielectric_constant": 26.0, "mean_born_charges_e": {"O": -2.54, "Ta": 6.06, "Zr": 5.46}}, "run_times": ["r²SCAN+rVV10 relaxation, perturbation theory with a field and Allen–Feldman sums in our DFT code (102 atoms): 606 s on 16 vCPUs (AMD EPYC)."]}